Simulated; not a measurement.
{"formula": "BaNiRuO6", "space_group": "C2", "property": "relaxed structure and formation energy", "method": {"name": "r²SCAN+U (U = 2.4 eV on Ni)", "program": "dft", "known_error": "On oxides and halides with a U in our tests, it missed measured formation enthalpies by 0.03 eV per atom and volumes by 1% on average. Its competing phases and elements may have used any of our builds. Put on one zero, their energies agreed within 0.13 meV per atom in nine of ten, but about one magnetic run in fifty ended in another state."}, "notes": ["The hull is built from a list of measured and predicted phases of these elements, in the same method. Most of those were relaxed by a learned potential and then loosely by DFT, which in a few left the potential's cell as it was.", "The energies of the metals with a U, and of O₂, F₂ and Cl₂, each have a shift that is fitted to measured formation enthalpies.", "A label such as O1 counts that element's sites, in the structure's order.", "The formation energy is relative to bcc Ba, Ni's fitted energy, hcp Ru and O₂'s fitted energy.", "Our list of phases has no other structure of this formula, so none was compared.", "Its gap is called direct or indirect in the zone of the magnetic cell, which is twice as large as the crystal's primitive cell and folds its bands.", "The calculation leaves out spin–orbit coupling, which is strong on Ru, and can change or remove the moments, and with them the order and any gap.", "r²SCAN+U can choose the wrong magnetic order, or give one to a crystal that really has none."], "caution": "Some of these results are doubtful; see the notes after them.", "values": {"formation_energy_eV_per_atom": -1.466, "energy_above_hull_meV_per_atom": 85, "band_gap_eV": 0.38, "gap_is_direct": false, "least_direct_gap_eV": 0.41, "density_g_per_cm3": 5.13, "volume_Å3_per_atom": 14.14, "magnetic_order": "antiferromagnetic", "kind_of_order_is_decided_in_this_method": true, "net_moment_μB_per_formula_unit": 0.0, "dimensions_of_bonding": 3, "is_polar": true, "nearest_neighbours_Å": {"Ni–O": 1.83, "Ru–O": 1.84, "Ba–O": 2.65}, "neighbours": {"Ba": "6 O (2 at 2.65, 2 at 2.69 and 2 at 2.71 Å) [BaO₆ octahedron, angles 82 to 100°; 4 more O at 3.45 to 3.47 Å]", "Ni": "6 O (2 at 1.83, 2 at 1.93 and 2 at 2.01 Å) [NiO₆ octahedron, angles 74 to 107°]", "Ru": "6 O (2 at 1.84, 2 at 1.85 and 2 at 1.94 Å) [RuO₆ octahedron, angles 77 to 106°]", "O1": "1 Ru at 1.84 Å, 1 Ni at 2.01 Å (Ru–O–Ni 102°) and 1 Ba at 2.69 Å", "O2": "1 Ni at 1.83 Å, 1 Ru at 1.94 Å (Ni–O–Ru 103°) and 1 Ba at 2.65 Å", "O3": "1 Ru at 1.85 Å, 1 Ni at 1.93 Å (Ru–O–Ni 102°) and 1 Ba at 2.71 Å"}, "shortest_distances_of_other_pairs_Å": {"Ni–Ru": 2.94}, "lowest_mixture_of_other_formulas": [{"formula": "Ba3NiRu2O9", "space_group": "P6_3/mmc", "share_of_atoms": 0.417, "formation_energy_eV_per_atom": -2.164, "structure_is_from": "the Materials Project"}, {"formula": "BaRu2O6", "space_group": "P-31m", "share_of_atoms": 0.25, "formation_energy_eV_per_atom": -1.765, "structure_is_by_analogy": true}, {"formula": "Ni7O8", "space_group": "Fm-3m", "share_of_atoms": 0.179, "formation_energy_eV_per_atom": -1.166, "structure_is_from": "our own calculations"}, {"formula": "O2", "share_of_atoms": 0.155}], "energy_above_that_mixture_meV_per_atom": 85}, "structure": {"cell": {"a": 5.057, "b": 9.005, "c": 5.593, "beta": 91.35}, "sites": [["Ba", "2a", 0, 0, 0], ["Ni", "2b", 0, 0.3343, 0.5], ["Ru", "2b", 0, 0.6676, 0.5], ["O", "4c", 0.099, 0.5127, 0.3059], ["O", "4c", 0.201, 0.8077, 0.3139], ["O", "4c", 0.2096, 0.207, 0.3013]], "relaxed_in": "r²SCAN+U (U = 2.4 eV on Ni)", "before_relaxation": {"source": "a calculated one from the Alexandria database", "space_group": "C2", "cell": {"a": 5.136, "b": 9.192, "c": 5.667, "beta": 91.75}, "sites": [["Ba", "2a", 0, 0, 0], ["Ni", "2b", 0, 0.3379, 0.5], ["Ru", "2b", 0, 0.6676, 0.5], ["O", "4c", 0.1027, 0.5165, 0.3047], ["O", "4c", 0.1942, 0.8125, 0.316], ["O", "4c", 0.2074, 0.2045, 0.303]]}}, "notes_on_the_results": {"notes": ["A learned potential took the relaxation's first steps, and DFT finished it. Its relaxation looked for no distortion of lower symmetry, except any that an order of spins or orbitals brings. A separate calculation of its harmonic phonons, in the same method, gave an imaginary mode. That may mean that the crystal would distort at 0 K, but in a metal or a magnet it can also be only an error of that calculation. These values are for the structure as given.", "Through its 6 O, Ba shares corners with 6 Ni and 6 Ru. Through its 6 O, Ni shares edges with 3 Ru, and corners with 6 Ba. Through its 6 O, Ru shares edges with 3 Ni, and corners with 6 Ba.", "Occupations of the d shells' natural orbitals, out of 1 for each spin, with U = 2.4 eV on Ni: Ni, majority 0.99 × 2, 0.98, 0.97, 0.63 and minority 0.99, 0.97 × 2, 0.37, 0.27.", "The electrons with a U may settle in several states, and this is the lowest that a search found in this cell.", "The crystal has moments on Ru, which has no U, and in our tests on such compounds the gap in r²SCAN+U was typically a third of HSE06's."]}, "run_times": {"relaxation_and_ground_state": ["The learned potential PET-OMat, first guess at the structure, which DFT may not use (9 atoms): 8 s on 4 vCPUs (AMD EPYC).", "r²SCAN+U single point, 12 runs: from 14 s (18 atoms, 24 k-points, spin-polarised, light settings) to 38 s (9 atoms, 240 k-points, spin-polarised, light settings) on 4 vCPUs (AMD EPYC), summing to 4.9 min.", "r²SCAN+U single point, 11 runs (18 atoms, spin-polarised): from 13 s (120 k-points, light settings) to 29 s (144 k-points) on 16 vCPUs (AMD EPYC), summing to 3.3 min.", "r²SCAN+U search for the lowest filling of the orbitals, 3 runs (spin-polarised, light settings): from 14 s (18 atoms, 12 k-points) to 42 s (9 atoms, 3×3×3 k-mesh) on 4 vCPUs (AMD EPYC), summing to 92 s.", "r²SCAN+U relaxation, 6 runs: from 31 s (9 atoms, 300 k-points, 10 steps) to 63 s (9 atoms, 300 k-points, spin-polarised, 12 steps) on 16 vCPUs (AMD EPYC), summing to 4.6 min.", "r²SCAN+U single point with band energies, 4 runs (18 atoms, 144 k-points, spin-polarised): from 25 s (bands at 15 k-points) to 63 s (bands at 157 k-points) on 16 vCPUs (AMD EPYC), summing to 2.5 min.", "Together these used 3.2 vCPU-hours."]}}